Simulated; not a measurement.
{"formula": "FeGa2Se4", "space_group": "P-42m", "property": "piezoelectric response", "method": {"name": "r²SCAN, from the Berry phases and stresses of strained cells, the Born charges and the vibrations at Γ, at 0 K, with those charges from Berry phases, and with the electronic permittivity in PBEsol+U (U = 3.5 eV on Fe), in its magnetic order and averaged over that order's domains", "program": "dft", "known_error": "In our tests of r²SCAN on three crystals like wurtzite, d₃₃ was 2 to 20% from the measured one, and a soft crystal's coefficients, or those whose electrons' and atoms' parts largely cancel, can be much further off; none of those tests was on a magnet."}, "notes": ["The coefficients are the independent ones of one structural domain, in Voigt's notation, with x along a and y in the plane of a and b. e is for a held strain, and d for a free crystal.", "The remaining notes are on the crystal's structure and ground state.", "r²SCAN can choose the wrong magnetic order, or give one to a crystal that really has none."], "caution": "Some of these results are doubtful; see the notes after them.", "values": {"largest_longitudinal_e_C_per_m2": 0.03, "largest_longitudinal_d_pC_per_N": 0.3, "largest_shear_d_pC_per_N": 2.5, "size_of_hydrostatic_d_pC_per_N": 0.0, "largest_longitudinal_g_mV_m_per_N": 2.9, "largest_thickness_coupling_k2_percent": 0.0, "largest_shear_thickness_coupling_k2_percent": 0.1, "largest_clamped_film_e31f_C_per_m2": 0.11, "largest_harvesting_figure_GPa": 0.1, "e_C_per_m2": {"e14": 0.02, "e36": -0.11}, "d_pC_per_N": {"d14": 0.6, "d36": -2.5}, "elastic_constants_GPa": {"C11": 69.6, "C12": 44.6, "C13": 32.5, "C33": 68.8, "C44": 34.3, "C66": 44.2}}, "structure": {"cell": {"a": 5.442, "c": 5.73}, "sites": [["Fe", "1a", 0, 0, 0], ["Ga", "2f", 0.5, 0, 0.5], ["Se", "4n", 0.2619, 0.2619, 0.2418]], "relaxed_in": "r²SCAN", "starting_structure": "a calculated one from the Materials Project"}, "ground_state": {"method": "r²SCAN", "program": "dft", "energy_above_hull_meV_per_atom": 3, "magnetic_order": "antiferromagnetic"}, "notes_on_the_results": {"notes": ["Perturbation theory here doesn't take r²SCAN with spin, so the electronic permittivity, on which k² and g rest in part, is PBEsol+U's. HSE06 gave no electronic permittivity. The response to a field didn't converge with the k-points of our usual mesh, and no finer one was run. So PBEsol stood in for HSE06, with a U of 3.5 eV on Fe. In our tests PBEsol+U's value was 8 to 34% above HSE06's in seven magnets, and 81% in one with a narrow gap, so it doesn't compare well with another crystal's in HSE06.", "The longitudinal e is largest in size along (x, y, z) = (0.58, 0.58, 0.58), at −0.03 C/m². Of that, −0.68 comes from the electrons with the atoms held, and +0.65 from the atoms' shifts.", "A plate's most nearly longitudinal thickness vibration has a coupling k² of under 0.1%, however the plate is cut. A shear thickness vibration's k² is up to 0.1%, with the normal along (x, y, z) = (0.67, 0.00, 0.74). Its motion is along (x, y, z) = (0.00, 1.00, 0.00), with an e of 0.05 C/m² in size and a stiffness at zero field of 38.8 GPa. The static permittivity along that normal is 10.4.", "In a film that its substrate holds in the plane, the transverse coefficient e₃₁,f, which is the charge on its faces for a stretch in the plane, is up to 0.11 C/m² in size, with the film's normal along c. With that normal, e₃₁,f is −0.11 C/m² for a stretch along (x, y, z) = (0.71, 0.71, 0.00), against +0.11 for one across that. Of the −0.11, −0.59 comes from the electrons with the atoms held, and +0.48 from the atoms' shifts, to which the vibration at 270 cm⁻¹ (71% Ga and 28% Se, by kinetic energy) gives +0.27. The harvesting figure e₃₁,f²/ε is up to 0.1 GPa, with the normal along c, where the film's relative permittivity is 9.8.", "In size, the largest longitudinal d is 0.3 pC/N, along (x, y, z) = (0.58, 0.58, 0.58). The largest voltage coefficient g of a plate with electrodes on its faces, which is d over the free crystal's permittivity, both along its normal, is 2.9 mV m/N, along (x, y, z) = (0.57, 0.57, 0.59). The largest shear coefficient of any cut is 2.5 pC/N in size, with the field along c, and the shear in the plane normal to the field. The crystal isn't polar, so an equal pressure on all sides gives no polarisation.", "The electrons' and the atoms' parts largely cancel, so e and the figures that follow from it are rough.", "For comparison, the crystal was relaxed again and calculated wholly in PBEsol, with a U of 3.5 eV on Fe. Its volume there is 1.7% smaller. That gives a largest longitudinal e of 0.01 C/m² and d of 0.3 pC/N. That relaxation, and any run in PBEsol with phonons or Berry phases, count in this record's times, but not in its values.", "The remaining notes are on the crystal's structure and ground state.", "Without a U, the gap in r²SCAN of a compound with moments on an open d shell can be several times too narrow."]}, "run_times": {"this_property": ["r²SCAN finite-difference Γ-point phonons with their ground state (14 atoms, 64 k-points, spin-polarised): 12 min on 16 vCPUs (AMD EPYC).", "r²SCAN single point with Berry-phase polarisation, 20 runs (14 atoms, spin-polarised): from 1.7 min (150 k-points) to 5.0 min (175 k-points) on 16 vCPUs (AMD EPYC), summing to 68 min.", "HSE06 single point (14 atoms, 24 k-points, spin-polarised): 34 s on 16 vCPUs (AMD EPYC).", "HSE06 DFPT permittivity and Born charges with their ground state (14 atoms, 24 k-points, spin-polarised): 63 min on 32 vCPUs (AMD EPYC).", "PBEsol+U single point, 8 runs (14 atoms, spin-polarised): from 7 s (16 k-points, light settings) to 39 s (128 k-points) on 4 vCPUs (AMD EPYC), summing to 2.3 min.", "PBEsol+U search for the lowest filling of the orbitals, 3 runs (14 atoms, 8 k-points, spin-polarised, light settings): 7 to 25 s each on 4 vCPUs (AMD EPYC), summing to 40 s.", "PBEsol+U single point with band energies, 4 runs (14 atoms, 128 k-points, spin-polarised): from 20 s (bands at 20 k-points) to 39 s (bands at 58 k-points) on 16 vCPUs (AMD EPYC), summing to 1.9 min.", "PBEsol+U DFPT permittivity and Born charges with their ground state (14 atoms, 64 k-points, 576-point k-mesh for the field's response in a reduced basis, spin-polarised): 9.4 min on 32 vCPUs (AMD EPYC).", "PBEsol+U relaxation (14 atoms, 32 k-points, spin-polarised, 5 steps): 28 s on 4 vCPUs (AMD EPYC).", "PBEsol+U DFPT Γ-point phonons, permittivity and Born charges with their ground state (14 atoms, 64 k-points, spin-polarised): 53 min on 16 vCPUs (AMD EPYC).", "PBEsol+U single point with Berry-phase polarisation, 7 runs (14 atoms, 150 k-points, spin-polarised): 92 s to 2.9 min each on 16 vCPUs (AMD EPYC), summing to 17 min.", "Together these used 79 vCPU-hours."]}}